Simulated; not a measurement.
{"series": "the dangling bond left at site 167 in a stack of Al₂O₃ on GaN(0001), and in stacks of the same bonding, by the channel's share of Al", "what_changes": "the channel's share of Al", "about": "These values are gathered from the members' own records, and the series may have further members that aren't given here. A pair of members is compared in the methods that have both. The methods disagree on it if two put it in opposite orders, each by more than any stated margin, and it's otherwise too close to tell if one is within that margin. Signs are counted likewise. A percentage is null where the mean size is within the margin. Agreement between methods doesn't show that they're right.", "quantities": [{"quantity": "the level 0/−1, in eV over the valence edge that each member names", "methods_and_checks": [{"for": ["0%: a dangling bond on N, backed by three Ga, 1.3 Å into the GaN from interface 2, the N face, (000-1), of GaN under Al₂O₃ (at H167), from the valence edge of GaN"], "about": "Plane-wave PAW DFT, with waves that fade out about a cutoff of 510 eV and end at 561, the one k-point (¼, ¼, ¼) and 0.01 eV of Gaussian smearing. The meta-GGA r²SCAN and the screened hybrid HSE06 each relaxed all the atoms, at a fixed lattice. Each cell is a periodic stack of 200 to 350 atoms or so, and a charge's images are corrected for in a model of layered dielectrics. Each charge has the lowest form that a search found near that site with the charge kept at the defect. Where a level lies outside the stack's gap, one of its charges is only metastable, and may lie several eV over a form that gives its carrier to the bands. A layer's band edges are calculated apart, in the same functional on a k-mesh, and lined up by the potential at its inner atoms. They are the bulk material's, and lack a thin layer's confinement, though a monolayer's are those of the lone sheet. A crystal's have r²SCAN's shift from spin–orbit coupling, which nothing else has, and a glass's lie in the tails of its bands. Against 10 measured levels of dangling bonds at Si and SiC under SiO₂, HSE06 was 0.58 eV off on average (28% of the gap). That failed our check, as it did no better between like cases than predicting no change. On Si its +1/0 levels were on average 0.31 eV too low (28%), and its 0/−1 levels 0.13 eV too high (12%). On SiC those of a C adatom over a second-layer C, which may not be the measured centre, were 2.01 eV too high (62%). On the hollow site, which was tried afterwards, its +1/0 level was 0.43 eV too low (13%), and its 0/−1 level 0.92 eV too high (28%). Against 46 measured levels of main-group defects in bulk crystals, placed in the middle of such stacks' channels, HSE06 gave a value for 43, and was 0.13 eV off on average (7% of the gap). That missed our marks, but beat predicting no change between like cases. Against 24 measured levels of transition metals placed likewise, HSE06 was 0.18 eV off on average (13% of the gap). That passed our check. Against 9 measured levels in insulators, which are less surely assigned, HSE06 gave a value for 7, and was 0.54 eV off on average (8% of the insulator's calculated gap), mostly too low. That missed our marks, but beat predicting no change between like cases. Against 36 measured valence offsets at insulators, HSE06 was 0.73 eV off on average (36% of their size), mostly too low. That missed our marks, but beat predicting no change between like cases. HSE06's isotropic hyperfine couplings were a median of 22% from 9 measured ones. That missed our marks, but beat predicting no change between like cases. On Al₂O₃ on GaN(0001): The disorder of so small a cell leaves a built-in field of about 0.9 V/nm in the film, in HSE06, which shifts its levels with depth. The Al₂O₃ has partly ordered, following the crystal, with its O in five planes, so it is no true glass, though its band edges are taken as the glass's."}, {"for": ["25%: a dangling bond on N, backed by two Ga and one Al, 1.3 Å into the Al₀.₂₅Ga₀.₇₅N from interface 2, the N face, (000-1), of Al₀.₂₅Ga₀.₇₅N under Al₂O₃ (at H167), from the valence edge of Al₀.₂₅Ga₀.₇₅N"], "about": "Plane-wave PAW DFT, with waves that fade out about a cutoff of 510 eV and end at 561, the one k-point (¼, ¼, ¼) and 0.01 eV of Gaussian smearing. The meta-GGA r²SCAN and the screened hybrid HSE06 each relaxed all the atoms, at a fixed lattice. Each cell is a periodic stack of 200 to 350 atoms or so, and a charge's images are corrected for in a model of layered dielectrics. Each charge has the lowest form that a search found near that site with the charge kept at the defect. Where a level lies outside the stack's gap, one of its charges is only metastable, and may lie several eV over a form that gives its carrier to the bands. A layer's band edges are calculated apart, in the same functional on a k-mesh, and lined up by the potential at its inner atoms. They are the bulk material's, and lack a thin layer's confinement, though a monolayer's are those of the lone sheet. A crystal's have r²SCAN's shift from spin–orbit coupling, which nothing else has, and a glass's lie in the tails of its bands. Against 10 measured levels of dangling bonds at Si and SiC under SiO₂, HSE06 was 0.58 eV off on average (28% of the gap). That failed our check, as it did no better between like cases than predicting no change. On Si its +1/0 levels were on average 0.31 eV too low (28%), and its 0/−1 levels 0.13 eV too high (12%). On SiC those of a C adatom over a second-layer C, which may not be the measured centre, were 2.01 eV too high (62%). On the hollow site, which was tried afterwards, its +1/0 level was 0.43 eV too low (13%), and its 0/−1 level 0.92 eV too high (28%). Against 46 measured levels of main-group defects in bulk crystals, placed in the middle of such stacks' channels, HSE06 gave a value for 43, and was 0.13 eV off on average (7% of the gap). That missed our marks, but beat predicting no change between like cases. Against 24 measured levels of transition metals placed likewise, HSE06 was 0.18 eV off on average (13% of the gap). That passed our check. Against 9 measured levels in insulators, which are less surely assigned, HSE06 gave a value for 7, and was 0.54 eV off on average (8% of the insulator's calculated gap), mostly too low. That missed our marks, but beat predicting no change between like cases. Against 36 measured valence offsets at insulators, HSE06 was 0.73 eV off on average (36% of their size), mostly too low. That missed our marks, but beat predicting no change between like cases. HSE06's isotropic hyperfine couplings were a median of 22% from 9 measured ones. That missed our marks, but beat predicting no change between like cases. On Al₂O₃ on Al₀.₂₅Ga₀.₇₅N(0001): The disorder of so small a cell leaves a built-in field of about 0.6 V/nm in the film, in HSE06, which shifts its levels with depth. The Al₂O₃ has partly ordered, following the crystal, with its O in five planes, so it is no true glass, though its band edges are taken as the glass's."}], "members": [{"member": "0%: a dangling bond on N, backed by three Ga, 1.3 Å into the GaN from interface 2, the N face, (000-1), of GaN under Al₂O₃ (at H167), from the valence edge of GaN", "HSE06": 1.35, "HISS": 1.79, "TASK": 0.79, "r²SCAN": 0.83}, {"member": "25%: a dangling bond on N, backed by two Ga and one Al, 1.3 Å into the Al₀.₂₅Ga₀.₇₅N from interface 2, the N face, (000-1), of Al₀.₂₅Ga₀.₇₅N under Al₂O₃ (at H167), from the valence edge of Al₀.₂₅Ga₀.₇₅N", "HSE06": 1.56, "HISS": 2.01, "TASK": 1.0, "r²SCAN": 1.04}], "agreement": {"margin": 0.05, "HISS against HSE06": {"on_each_member's_sign": {"agree": 2, "disagree": 0}, "on_each_pair's_order": {"agree": 1, "disagree": 0}, "mean_difference": 0.445, "mean_absolute_difference_as_percent_of_the_mean_size": 30.6, "mean_absolute_difference_in_changes_between_members_as_percent_of_their_mean_size": 4.8}, "TASK against HSE06": {"on_each_member's_sign": {"agree": 2, "disagree": 0}, "on_each_pair's_order": {"agree": 1, "disagree": 0}, "mean_difference": -0.56, "mean_absolute_difference_as_percent_of_the_mean_size": 38.5, "mean_absolute_difference_in_changes_between_members_as_percent_of_their_mean_size": 0.0}, "r²SCAN against HSE06": {"on_each_member's_sign": {"agree": 2, "disagree": 0}, "on_each_pair's_order": {"agree": 1, "disagree": 0}, "mean_difference": -0.52, "mean_absolute_difference_as_percent_of_the_mean_size": 35.7, "mean_absolute_difference_in_changes_between_members_as_percent_of_their_mean_size": 0.0}}}, {"quantity": "the formation energy of charge 0, in eV, from the site with its H, with atoms exchanged with their elements", "methods_and_checks": [{"for": ["0%: a dangling bond on N, backed by three Ga, 1.3 Å into the GaN from interface 2, the N face, (000-1), of GaN under Al₂O₃ (at H167), from the valence edge of GaN"], "about": "Plane-wave PAW DFT, with waves that fade out about a cutoff of 510 eV and end at 561, the one k-point (¼, ¼, ¼) and 0.01 eV of Gaussian smearing. The meta-GGA r²SCAN and the screened hybrid HSE06 each relaxed all the atoms, at a fixed lattice. Each cell is a periodic stack of 200 to 350 atoms or so, and a charge's images are corrected for in a model of layered dielectrics. Each charge has the lowest form that a search found near that site with the charge kept at the defect. Where a level lies outside the stack's gap, one of its charges is only metastable, and may lie several eV over a form that gives its carrier to the bands. A layer's band edges are calculated apart, in the same functional on a k-mesh, and lined up by the potential at its inner atoms. They are the bulk material's, and lack a thin layer's confinement, though a monolayer's are those of the lone sheet. A crystal's have r²SCAN's shift from spin–orbit coupling, which nothing else has, and a glass's lie in the tails of its bands. Against 10 measured levels of dangling bonds at Si and SiC under SiO₂, HSE06 was 0.58 eV off on average (28% of the gap). That failed our check, as it did no better between like cases than predicting no change. On Si its +1/0 levels were on average 0.31 eV too low (28%), and its 0/−1 levels 0.13 eV too high (12%). On SiC those of a C adatom over a second-layer C, which may not be the measured centre, were 2.01 eV too high (62%). On the hollow site, which was tried afterwards, its +1/0 level was 0.43 eV too low (13%), and its 0/−1 level 0.92 eV too high (28%). Against 46 measured levels of main-group defects in bulk crystals, placed in the middle of such stacks' channels, HSE06 gave a value for 43, and was 0.13 eV off on average (7% of the gap). That missed our marks, but beat predicting no change between like cases. Against 24 measured levels of transition metals placed likewise, HSE06 was 0.18 eV off on average (13% of the gap). That passed our check. Against 9 measured levels in insulators, which are less surely assigned, HSE06 gave a value for 7, and was 0.54 eV off on average (8% of the insulator's calculated gap), mostly too low. That missed our marks, but beat predicting no change between like cases. Against 36 measured valence offsets at insulators, HSE06 was 0.73 eV off on average (36% of their size), mostly too low. That missed our marks, but beat predicting no change between like cases. HSE06's isotropic hyperfine couplings were a median of 22% from 9 measured ones. That missed our marks, but beat predicting no change between like cases. On Al₂O₃ on GaN(0001): The disorder of so small a cell leaves a built-in field of about 0.9 V/nm in the film, in HSE06, which shifts its levels with depth. The Al₂O₃ has partly ordered, following the crystal, with its O in five planes, so it is no true glass, though its band edges are taken as the glass's."}, {"for": ["25%: a dangling bond on N, backed by two Ga and one Al, 1.3 Å into the Al₀.₂₅Ga₀.₇₅N from interface 2, the N face, (000-1), of Al₀.₂₅Ga₀.₇₅N under Al₂O₃ (at H167), from the valence edge of Al₀.₂₅Ga₀.₇₅N"], "about": "Plane-wave PAW DFT, with waves that fade out about a cutoff of 510 eV and end at 561, the one k-point (¼, ¼, ¼) and 0.01 eV of Gaussian smearing. The meta-GGA r²SCAN and the screened hybrid HSE06 each relaxed all the atoms, at a fixed lattice. Each cell is a periodic stack of 200 to 350 atoms or so, and a charge's images are corrected for in a model of layered dielectrics. Each charge has the lowest form that a search found near that site with the charge kept at the defect. Where a level lies outside the stack's gap, one of its charges is only metastable, and may lie several eV over a form that gives its carrier to the bands. A layer's band edges are calculated apart, in the same functional on a k-mesh, and lined up by the potential at its inner atoms. They are the bulk material's, and lack a thin layer's confinement, though a monolayer's are those of the lone sheet. A crystal's have r²SCAN's shift from spin–orbit coupling, which nothing else has, and a glass's lie in the tails of its bands. Against 10 measured levels of dangling bonds at Si and SiC under SiO₂, HSE06 was 0.58 eV off on average (28% of the gap). That failed our check, as it did no better between like cases than predicting no change. On Si its +1/0 levels were on average 0.31 eV too low (28%), and its 0/−1 levels 0.13 eV too high (12%). On SiC those of a C adatom over a second-layer C, which may not be the measured centre, were 2.01 eV too high (62%). On the hollow site, which was tried afterwards, its +1/0 level was 0.43 eV too low (13%), and its 0/−1 level 0.92 eV too high (28%). Against 46 measured levels of main-group defects in bulk crystals, placed in the middle of such stacks' channels, HSE06 gave a value for 43, and was 0.13 eV off on average (7% of the gap). That missed our marks, but beat predicting no change between like cases. Against 24 measured levels of transition metals placed likewise, HSE06 was 0.18 eV off on average (13% of the gap). That passed our check. Against 9 measured levels in insulators, which are less surely assigned, HSE06 gave a value for 7, and was 0.54 eV off on average (8% of the insulator's calculated gap), mostly too low. That missed our marks, but beat predicting no change between like cases. Against 36 measured valence offsets at insulators, HSE06 was 0.73 eV off on average (36% of their size), mostly too low. That missed our marks, but beat predicting no change between like cases. HSE06's isotropic hyperfine couplings were a median of 22% from 9 measured ones. That missed our marks, but beat predicting no change between like cases. On Al₂O₃ on Al₀.₂₅Ga₀.₇₅N(0001): The disorder of so small a cell leaves a built-in field of about 0.6 V/nm in the film, in HSE06, which shifts its levels with depth. The Al₂O₃ has partly ordered, following the crystal, with its O in five planes, so it is no true glass, though its band edges are taken as the glass's."}], "members": [{"member": "0%: a dangling bond on N, backed by three Ga, 1.3 Å into the GaN from interface 2, the N face, (000-1), of GaN under Al₂O₃ (at H167), from the valence edge of GaN", "HSE06": 2.55, "HISS": 2.58, "r²SCAN": 2.43}, {"member": "25%: a dangling bond on N, backed by two Ga and one Al, 1.3 Å into the Al₀.₂₅Ga₀.₇₅N from interface 2, the N face, (000-1), of Al₀.₂₅Ga₀.₇₅N under Al₂O₃ (at H167), from the valence edge of Al₀.₂₅Ga₀.₇₅N", "HSE06": 2.54, "HISS": 2.57, "r²SCAN": 2.42}], "agreement": {"margin": 0.05, "all methods": {"on_each_member's_sign": {"agree": 2, "disagree": 0}, "on_each_pair's_order": {"agree": 0, "disagree": 0, "too_close_to_tell": 1}}, "HISS against HSE06": {"on_each_member's_sign": {"agree": 2, "disagree": 0}, "on_each_pair's_order": {"agree": 0, "disagree": 0, "too_close_to_tell": 1}, "mean_difference": 0.03, "mean_absolute_difference_as_percent_of_the_mean_size": 1.2, "mean_absolute_difference_in_changes_between_members_as_percent_of_their_mean_size": null}, "r²SCAN against HSE06": {"on_each_member's_sign": {"agree": 2, "disagree": 0}, "on_each_pair's_order": {"agree": 0, "disagree": 0, "too_close_to_tell": 1}, "mean_difference": -0.12, "mean_absolute_difference_as_percent_of_the_mean_size": 4.7, "mean_absolute_difference_in_changes_between_members_as_percent_of_their_mean_size": null}}}, {"quantity": "the formation energy of charge −1, in eV, from the site with its H, with atoms exchanged with their elements and the Fermi level at the valence edge that each member names", "methods_and_checks": [{"for": ["0%: a dangling bond on N, backed by three Ga, 1.3 Å into the GaN from interface 2, the N face, (000-1), of GaN under Al₂O₃ (at H167), from the valence edge of GaN"], "about": "Plane-wave PAW DFT, with waves that fade out about a cutoff of 510 eV and end at 561, the one k-point (¼, ¼, ¼) and 0.01 eV of Gaussian smearing. The meta-GGA r²SCAN and the screened hybrid HSE06 each relaxed all the atoms, at a fixed lattice. Each cell is a periodic stack of 200 to 350 atoms or so, and a charge's images are corrected for in a model of layered dielectrics. Each charge has the lowest form that a search found near that site with the charge kept at the defect. Where a level lies outside the stack's gap, one of its charges is only metastable, and may lie several eV over a form that gives its carrier to the bands. A layer's band edges are calculated apart, in the same functional on a k-mesh, and lined up by the potential at its inner atoms. They are the bulk material's, and lack a thin layer's confinement, though a monolayer's are those of the lone sheet. A crystal's have r²SCAN's shift from spin–orbit coupling, which nothing else has, and a glass's lie in the tails of its bands. Against 10 measured levels of dangling bonds at Si and SiC under SiO₂, HSE06 was 0.58 eV off on average (28% of the gap). That failed our check, as it did no better between like cases than predicting no change. On Si its +1/0 levels were on average 0.31 eV too low (28%), and its 0/−1 levels 0.13 eV too high (12%). On SiC those of a C adatom over a second-layer C, which may not be the measured centre, were 2.01 eV too high (62%). On the hollow site, which was tried afterwards, its +1/0 level was 0.43 eV too low (13%), and its 0/−1 level 0.92 eV too high (28%). Against 46 measured levels of main-group defects in bulk crystals, placed in the middle of such stacks' channels, HSE06 gave a value for 43, and was 0.13 eV off on average (7% of the gap). That missed our marks, but beat predicting no change between like cases. Against 24 measured levels of transition metals placed likewise, HSE06 was 0.18 eV off on average (13% of the gap). That passed our check. Against 9 measured levels in insulators, which are less surely assigned, HSE06 gave a value for 7, and was 0.54 eV off on average (8% of the insulator's calculated gap), mostly too low. That missed our marks, but beat predicting no change between like cases. Against 36 measured valence offsets at insulators, HSE06 was 0.73 eV off on average (36% of their size), mostly too low. That missed our marks, but beat predicting no change between like cases. HSE06's isotropic hyperfine couplings were a median of 22% from 9 measured ones. That missed our marks, but beat predicting no change between like cases. On Al₂O₃ on GaN(0001): The disorder of so small a cell leaves a built-in field of about 0.9 V/nm in the film, in HSE06, which shifts its levels with depth. The Al₂O₃ has partly ordered, following the crystal, with its O in five planes, so it is no true glass, though its band edges are taken as the glass's."}, {"for": ["25%: a dangling bond on N, backed by two Ga and one Al, 1.3 Å into the Al₀.₂₅Ga₀.₇₅N from interface 2, the N face, (000-1), of Al₀.₂₅Ga₀.₇₅N under Al₂O₃ (at H167), from the valence edge of Al₀.₂₅Ga₀.₇₅N"], "about": "Plane-wave PAW DFT, with waves that fade out about a cutoff of 510 eV and end at 561, the one k-point (¼, ¼, ¼) and 0.01 eV of Gaussian smearing. The meta-GGA r²SCAN and the screened hybrid HSE06 each relaxed all the atoms, at a fixed lattice. Each cell is a periodic stack of 200 to 350 atoms or so, and a charge's images are corrected for in a model of layered dielectrics. Each charge has the lowest form that a search found near that site with the charge kept at the defect. Where a level lies outside the stack's gap, one of its charges is only metastable, and may lie several eV over a form that gives its carrier to the bands. A layer's band edges are calculated apart, in the same functional on a k-mesh, and lined up by the potential at its inner atoms. They are the bulk material's, and lack a thin layer's confinement, though a monolayer's are those of the lone sheet. A crystal's have r²SCAN's shift from spin–orbit coupling, which nothing else has, and a glass's lie in the tails of its bands. Against 10 measured levels of dangling bonds at Si and SiC under SiO₂, HSE06 was 0.58 eV off on average (28% of the gap). That failed our check, as it did no better between like cases than predicting no change. On Si its +1/0 levels were on average 0.31 eV too low (28%), and its 0/−1 levels 0.13 eV too high (12%). On SiC those of a C adatom over a second-layer C, which may not be the measured centre, were 2.01 eV too high (62%). On the hollow site, which was tried afterwards, its +1/0 level was 0.43 eV too low (13%), and its 0/−1 level 0.92 eV too high (28%). Against 46 measured levels of main-group defects in bulk crystals, placed in the middle of such stacks' channels, HSE06 gave a value for 43, and was 0.13 eV off on average (7% of the gap). That missed our marks, but beat predicting no change between like cases. Against 24 measured levels of transition metals placed likewise, HSE06 was 0.18 eV off on average (13% of the gap). That passed our check. Against 9 measured levels in insulators, which are less surely assigned, HSE06 gave a value for 7, and was 0.54 eV off on average (8% of the insulator's calculated gap), mostly too low. That missed our marks, but beat predicting no change between like cases. Against 36 measured valence offsets at insulators, HSE06 was 0.73 eV off on average (36% of their size), mostly too low. That missed our marks, but beat predicting no change between like cases. HSE06's isotropic hyperfine couplings were a median of 22% from 9 measured ones. That missed our marks, but beat predicting no change between like cases. On Al₂O₃ on Al₀.₂₅Ga₀.₇₅N(0001): The disorder of so small a cell leaves a built-in field of about 0.6 V/nm in the film, in HSE06, which shifts its levels with depth. The Al₂O₃ has partly ordered, following the crystal, with its O in five planes, so it is no true glass, though its band edges are taken as the glass's."}], "members": [{"member": "0%: a dangling bond on N, backed by three Ga, 1.3 Å into the GaN from interface 2, the N face, (000-1), of GaN under Al₂O₃ (at H167), from the valence edge of GaN", "HSE06": 3.9, "HISS": 4.36, "r²SCAN": 3.25}, {"member": "25%: a dangling bond on N, backed by two Ga and one Al, 1.3 Å into the Al₀.₂₅Ga₀.₇₅N from interface 2, the N face, (000-1), of Al₀.₂₅Ga₀.₇₅N under Al₂O₃ (at H167), from the valence edge of Al₀.₂₅Ga₀.₇₅N", "HSE06": 4.11, "HISS": 4.58, "r²SCAN": 3.47}], "agreement": {"margin": 0.05, "all methods": {"on_each_member's_sign": {"agree": 2, "disagree": 0}, "on_each_pair's_order": {"agree": 1, "disagree": 0}}, "HISS against HSE06": {"on_each_member's_sign": {"agree": 2, "disagree": 0}, "on_each_pair's_order": {"agree": 1, "disagree": 0}, "mean_difference": 0.465, "mean_absolute_difference_as_percent_of_the_mean_size": 11.6, "mean_absolute_difference_in_changes_between_members_as_percent_of_their_mean_size": 4.8}, "r²SCAN against HSE06": {"on_each_member's_sign": {"agree": 2, "disagree": 0}, "on_each_pair's_order": {"agree": 1, "disagree": 0}, "mean_difference": -0.645, "mean_absolute_difference_as_percent_of_the_mean_size": 16.1, "mean_absolute_difference_in_changes_between_members_as_percent_of_their_mean_size": 4.8}}}]}